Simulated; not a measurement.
{"formula": "CoNiRhIr", "space_group": "R3m", "property": "relaxed structure and formation energy", "method": {"name": "r²SCAN", "program": "dft", "known_error": "On magnetic metals in our tests, it missed measured formation enthalpies by 0.08 eV per atom and volumes by 2% on average. Its competing phases and elements may have used any of our builds. Put on one zero, their energies agreed within 0.13 meV per atom in nine of ten, but about one magnetic run in fifty ended in another state."}, "notes": ["A learned potential took the relaxation's first steps, and DFT finished it. No distortion of lower symmetry was looked for, except any that an order of spins or orbitals brings, so the crystal may be unstable against one.", "The values with spin–orbit coupling rest on a further run, with no atom moved and the spins started along c. All the others leave it out.", "The hull is built from a list of measured and predicted phases of these elements, in the same method. Most of those were relaxed by a learned potential and then loosely by DFT, which in a few left the potential's cell as it was.", "In our tests the cohesive energies of 22 transition metals missed by 0.4 eV per atom on average, and a compound carries its elements' errors in proportion.", "The states at the Fermi level are averaged over about 0.1 eV.", "Our list of phases has no other structure of this formula, so none was compared.", "r²SCAN puts the magnetic metals Cr, Fe and Co too low in energy beside many of their compounds, so one that has been made can seem unstable, most of all where that element is among its competing phases. In our tests, the formation energies of CoSb, Co₂P, Zr₂Co, HfCo₂, FeGe, FeSi and Cr₃Si lay about 0.1 to 0.2 eV per atom above measured ones, but those of Pt's alloys with Cr or Fe (CrPt₃, FePt, FePt₃ and Fe₃Pt) lay about as far below.", "r²SCAN can give a metal moments that are too large, or that the real one lacks, and can choose the wrong order."], "structure": {"cell": {"a": 2.642, "c": 25.021}, "sites": [["Co", "3a", 0, 0, 0], ["Ni", "3a", 0, 0, 0.2566], ["Rh", "3a", 0, 0, 0.84], ["Ir", "3a", 0, 0, 0.416]], "relaxed_in": "r²SCAN", "before_relaxation": {"source": "a calculated one from the Alexandria database", "space_group": "R3m", "cell": {"a": 2.667, "c": 25.197}, "sites": [["Co", "3a", 0, 0, 0], ["Ni", "3a", 0, 0, 0.2569], ["Rh", "3a", 0, 0, 0.8392], ["Ir", "3a", 0, 0, 0.4158]]}}, "values": {"formation_energy_eV_per_atom": 0.051, "energy_above_hull_meV_per_atom": 77, "cohesive_energy_eV_per_atom": 5.43, "band_gap_eV": 0.0, "states_at_fermi_level_per_eV_per_atom": 0.86, "unenhanced_sommerfeld_coefficient_mJ_per_K2_per_mol_of_atoms": 2.02, "density_g_per_cm3": 13.59, "volume_Å3_per_atom": 12.61, "magnetic_order": "antiferromagnetic", "kind_of_order_is_decided_in_this_method": true, "net_moment_μB_per_formula_unit": 0.0, "formation_energy_with_spin_orbit_eV_per_atom": 0.047, "band_gap_with_spin_orbit_eV": 0.0, "states_at_fermi_level_with_spin_orbit_per_eV_per_atom": 0.88, "dimensions_of_bonding": 3, "is_polar": true, "nearest_neighbours_Å": {"Co–Ni": 2.45, "Co–Ir": 2.57, "Ni–Rh": 2.58}, "neighbours": {"Co": "3 Ni at 2.45 Å, 3 Ir at 2.57 Å and 6 Co at 2.64 Å [anticuboctahedron]", "Ni": "3 Co at 2.45 Å, 3 Rh at 2.58 Å and 6 Ni at 2.64 Å [anticuboctahedron]", "Rh": "3 Ni at 2.58 Å, 6 Rh at 2.64 Å and 3 Ir at 2.74 Å [cuboctahedron]", "Ir": "3 Co at 2.57 Å, 6 Ir at 2.64 Å and 3 Rh at 2.74 Å [cuboctahedron]"}, "shortest_distances_of_other_pairs_Å": {"Ni–Ir": 3.99}, "lowest_mixture_of_other_formulas": [{"formula": "CoNi", "space_group": "Pmma", "share_of_atoms": 0.5, "formation_energy_eV_per_atom": -0.024, "structure_is_from": "our own calculations"}, {"formula": "Rh4Ir5", "space_group": "I4/mmm", "share_of_atoms": 0.375, "formation_energy_eV_per_atom": -0.028, "structure_is_from": "OQMD"}, {"formula": "Rh2Ir", "space_group": "Immm", "share_of_atoms": 0.125, "formation_energy_eV_per_atom": -0.025, "structure_is_from": "Alexandria"}], "energy_above_that_mixture_meV_per_atom": 77}, "notes_on_the_results": {"notes": ["The formation energy is relative to ferromagnetic fcc Co (lower in r²SCAN than its usual form), ferromagnetic fcc Ni, fcc Rh and fcc Ir."]}, "run_times": {"relaxation_and_ground_state": ["The learned potential PET-OMat, first guess at the structure, which DFT may not use (4 atoms): 20 s on 4 vCPUs (AMD EPYC).", "r²SCAN single point, 9 runs: from 13 s (4 atoms, 196 k-points, spin-polarised) to 43 s (8 atoms, 961 k-points, spin-polarised) on 4 vCPUs (Intel Xeon), summing to 4.4 min.", "r²SCAN single point, 6 runs (spin-polarised, light settings): from 10 s (8 atoms, 392 k-points) to 41 s (16 atoms, 400 k-points) on 16 vCPUs, summing to 2.4 min.", "r²SCAN relaxation (4 atoms, 784 k-points, spin-polarised, 5 steps): 38 s on 4 vCPUs (Intel Xeon).", "r²SCAN relaxation, 4 runs (spin-polarised): from 14 s (8 atoms, 392 k-points, 5 steps) to 79 s (4 atoms, 5,292 k-points, 7 steps) on 16 vCPUs, summing to 2.7 min.", "r²SCAN single point with band energies (8 atoms, 961 k-points, bands at 266 k-points, spin-polarised): 41 s on 16 vCPUs (AMD EPYC).", "r²SCAN single point with density of states (8 atoms, 256 k-points, 2,048-point k-mesh for the density of states, spin-polarised): 19 s on 16 vCPUs (Intel Xeon).", "r²SCAN+SOC single point with density of states (8 atoms, 256 k-points, 2,048-point k-mesh for the density of states): 81 s on 16 vCPUs (Intel Xeon).", "Together these used 2.3 vCPU-hours."]}}